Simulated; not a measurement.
{"formula": "PbAl2S4", "space_group": "Cccm", "property": "lattice thermal conductivity", "of": {"temperature_K": 600}, "method": {"name": "the phonons' Boltzmann equation with three-phonon, four-phonon and isotope scattering, and wave-like tunnelling between branches, on forces from r²SCAN", "program": "The DFT code, phono3py 4.13 and FourPhonon 1.3, with our own scripts for the force constants", "known_error": "In our tests near 300 K, some in PBEsol, crystals that were too anharmonic for this method or had imaginary modes came out at 0.3 to 4 times the measured value."}, "notes": ["The crystal is taken as perfectly ordered, and any mixing of its elements on one kind of site, as in a solid solution, would usually lower the conductivity, and greatly if their masses differ widely.", "Wavevectors q are in the reciprocal axes of the conventional cell. After ≡ comes the shortest equivalent one.", "The vibrations are calculated without spin–orbit coupling, which can shift them with such heavy atoms.", "The remaining notes are on the crystal's structure and ground state.", "A real form can lie above another if it is made at high pressure or temperature. DFT can also misrank two forms, as r²SCAN puts rutile above anatase, and hcp Co above bcc.", "The gap in r²SCAN is typically 20 to 30% too narrow, by our tests.", "With spin–orbit coupling a gap in r²SCAN is usually too narrow, so it needn't be nearer the real one than the gap without."], "caution": "Some of these results are doubtful; see the notes after them.", "structure": {"cell": {"a": 5.94, "b": 10.487, "c": 10.517}, "sites": [["Pb", "4a", 0, 0, 0.25], ["Al", "8l", 0.0011, 0.2611, 0], ["S", "8k", 0.25, 0.25, 0.1626], ["S", "8l", 0.2329, 0.912, 0]], "relaxed_in": "r²SCAN", "starting_structure": "a calculated one from the Materials Project"}, "values": {"conductivity_W_per_m_K": null}, "ground_state": {"method": "r²SCAN", "program": "dft", "energy_above_hull_meV_per_atom": 12, "magnetic_order": "none"}, "notes_on_the_results": {"notes": ["The conductivity isn't settled, since at 600 K the calculated widths of its phonons are on average 14.1% of their frequencies, and we trust this perturbation theory only up to 8%. Without four-phonon scattering, whose calculated rates are unsure once they are so high, the mean width would be 6.9%. The fitted force constants give no imaginary phonon.", "The solution itself came to 0.73 W/(m K), as a mean over directions. That and the figures below may be far off, and count as no values. In our tests, crystals that were too anharmonic mostly came out at 0.4 to 0.9 times their measured conductivities, but CuI at 4 times. The force constants were fitted to the forces in 100 randomly displaced supercells, with Born charges found by perturbation theory with r²SCAN.", "By direction, the solution came to 1.53 W/(m K) along a, 0.33 along b and 0.34 along c.", "The heat capacity is 1.71 MJ/(m³ K). In displacements as large as classical thermal motion's, the cubic forces are 23% of the harmonic ones. The strongest bonds set that figure, which says little of a loosely held atom. Over all the modes, most of which carry little heat, the phonons' widths are on average 14.1% of their frequencies, and would be 6.9% without four-phonon scattering. Four-phonon collisions make 33% of the scattering of those that carry the heat.", "Half of the heat is carried by phonons below 184 cm⁻¹, and nine tenths below 330, in a spectrum that reaches 517. Half is carried by free paths of over 1.7 nm, in modes that hold 4.2% of the heat capacity. Half is carried by phonons that are faster than 2.9 km/s, and half by those that live longer than 0.62 ps. These medians follow whichever modes still carry the heat, so more scattering can raise them. Those figures are of the mean over directions. In the worst one, half of the heat is carried by modes that hold 2.6% of the heat capacity, and the carriers' velocities have a median component that way of 0.99 km/s, and their lifetimes a median of 0.54 ps. In the best, those are 3.4%, 3.1 km/s and 0.62 ps.", "By frequency, in steps of 50 cm⁻¹ from zero, the shares of the heat are 16, 7, 10, 21, 17, 15, 7, 1 and 2%, with 4% above 450. By branch, counted from the lowest at each wavevector, the first 6 carry 3, 2, 2, 1, 9 and 2%, and the other 36 together 82%.", "These are the 8 modes with the largest shares of the heat on this mesh of 550 wavevectors, each with its number of equivalent wavevectors, its frequency, speed and lifetime, and their joint share: branch 5 at q = (1/11, 0, 0), ×2, 27 cm⁻¹, 4.3 km/s, 11 ps, 2.9%; branch 5 at q = (0, 0, 1/5), ×2, 26 cm⁻¹, 3.9 km/s, 6.0 ps, 1.8%; branch 5 at q = (1/11, 0, 1/5), ×4, 32 cm⁻¹, 3.0 km/s, 3.8 ps, 1.1%; branch 2 at q = (0, 1/5, 0), ×2, 16 cm⁻¹, 2.3 km/s, 8.0 ps, 0.9%; branch 5 at q = (1/11, 1/5, 0), ×4, 34 cm⁻¹, 3.3 km/s, 2.5 ps, 0.9%; branch 19 at q = (5/11, 1/5, 2/5), ×8, 182 cm⁻¹, 4.5 km/s, 0.81 ps, 0.7%; branch 19 at q = (5/11, 2/5, 1/5), ×8, 178 cm⁻¹, 4.2 km/s, 0.64 ps, 0.5%; branch 20 at q = (5/11, 1/5, 2/5), ×8, 184 cm⁻¹, 3.5 km/s, 0.91 ps, 0.5%. The modes nearest Γ also stand for the longer waves that the mesh misses, so their shares, and those of the lowest frequencies, depend on the mesh. The four-phonon rates are sampled at random, so the lifetime and share of a mode that is scattered mostly that way can be far off.", "It would be 49% higher without four-phonon scattering, the same with one isotope of each element, and the same by relaxation times. Tunnelling between modes gives 36% of it, or 0.27 W/(m K), which is left out of the shares of the heat above. Our own correction for the longest sound waves, which phono3py's mesh samples poorly, gives 2% of the conductivity. In grains of 100 nm, whose walls scatter every phonon, it is 0.72 W/(m K), or 99% as much. That includes 0.27 W/(m K) of tunnelling, which was calculated again with the walls' scattering added to the modes' widths. Of the heat in those grains, tunnelling aside, half is carried below 184 cm⁻¹ and nine tenths below 335, and the lowest three branches carry 7%. With tunnelling, the conductivity within such a grain is 1.50 W/(m K) along a, 0.33 along b and 0.33 along c. Tunnelling isn't calculated again for the mean values without four-phonon scattering and with one isotope of each element, but is held at 0.27 W/(m K).", "By the fitted force constants, the lowest optical mode at Γ is 17 cm⁻¹, moving the atoms mostly along b, with 99% of its kinetic energy on Pb; and the lowest mode of the waves that double the cell, at the zone-boundary point q = (1, 0, 0) ≡ (0, 1, 0), is 20 cm⁻¹, moving the atoms mostly along c, with 98% of its kinetic energy on Pb. Under 40 cm⁻¹ the fit can be off by tens of cm⁻¹, and can hide a weak instability. A mode can be low because its atoms are heavy, so these shares needn't show which atom is held most loosely.", "At 600 K its phonons are strongly damped. Heat then also shifts their frequencies, which is left out, and can change the value by a third or more.", "In its harmonic spectrum, by frozen waves, a mode at Γ or on the zone's boundary is too soft, beside the calculation's noise, to be sure of its frequency or that it's real.", "The remaining notes are on the crystal's structure and ground state.", "The crystal lies 12 meV per atom above another structure of this formula, one built by analogy with a form of SrAl₂S₄, in space group Fddd."]}, "run_times": {"this_property": ["Drawing of randomly displaced supercells: 1 s on 4 vCPUs (AMD EPYC).", "r²SCAN single point, 104 runs: from 7 s (42 atoms, 2×2×2 k-mesh) to 23 s (70 atoms, 12 k-points) on 16 vCPUs (AMD EPYC), summing to 20 min.", "r²SCAN DFPT permittivity and Born charges with their ground state (14 atoms, 32 k-points, further k-points of its own for the field's response): 19 s on 16 vCPUs (AMD EPYC).", "phono3py and FourPhonon, phonon Boltzmann transport with three-phonon scattering and randomly sampled four-phonon processes, after a fit of force constants to given forces (14 atoms, 550 three-phonon q-points): 4.3 min on 16 vCPUs (AMD EPYC).", "Together these used 6.4 vCPU-hours."]}}